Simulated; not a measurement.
{"formula": "SrY2AgAu2In3", "space_group": "Amm2", "property": "Bader charges", "method": {"name": "r²SCAN, with Bader's analysis of the density", "program": "our DFT code", "known_error": "In our tests on over 100 crystals, our DFT code's and VASP's mean charges of an element differed by 0.01 e in the median, and by about 0.3 e at most, in perchlorates, where our DFT code's match a calculation with all the electrons."}, "notes": ["A Bader charge is not an oxidation state: in a salt it's usually smaller, and in an alloy it also counts how the atoms share the space.", "Our own script averages the atoms' charges, and gives any maximum of the density on a bond between two like atoms of a non-metal or metalloid to those atoms.", "Electrons between the atoms, as in an electride, count as an atom's unless the density has a maximum there.", "The values leave out spin–orbit coupling."], "values": {"mean_charges_e": {"Sr": 1.34, "Y": 1.72, "Ag": -0.86, "Au": -1.62, "In": -0.22}, "mean_basin_volumes_Å3": {"Sr": 18.2, "Y": 16.6, "Ag": 23.4, "Au": 31.0, "In": 26.0}}, "structure": {"cell": {"a": 3.885, "b": 13.881, "c": 7.962}, "sites": [["Sr", "2a", 0, 0, 0], ["Y", "4d", 0, 0.2032, 0.3885], ["Ag", "2a", 0, 0, 0.5886], ["Au", "4e", 0.5, 0.1742, 0.0952], ["In", "2b", 0.5, 0, 0.3341], ["In", "4e", 0.5, 0.1318, 0.7215]], "relaxed_in": "r²SCAN", "starting_structure": "a calculated one from the Open Quantum Materials Database"}, "ground_state": {"method": "r²SCAN", "program": "our DFT code", "energy_above_hull_meV_per_atom": 34, "magnetic_order": "none"}, "run_times": {"this_property": ["Our DFT code, r²SCAN single point with Bader charges (9 atoms, 420 k-points): 54 s on 4 vCPUs (AMD EPYC)."]}}